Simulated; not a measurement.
{"formula": "HgIn2Se4", "space_group": "I-4", "property": "the gap's shift by zero-point motion and by warming, and its slope", "method": {"name": "the gap with temperature, starting from the crystal as relaxed in r²SCAN+rVV10", "program": "VASP 6.6.1; our DFT code; the learned potential PET-OMAD; the learned potential PET-MAD", "settings": {"functional": "r2SCAN"}, "run_in": "r²SCAN", "by_quantity": ["band gap: r²SCAN+rVV10's gap plus its shift to 300 K, by r²SCAN's harmonic phonons, and in part a learned potential's expansion of a structure that it relaxed and DFT didn't", "slope of the gap with temperature, zero-point shift of the gap: r²SCAN's harmonic phonons, and in part a learned potential's expansion of a structure that it relaxed and DFT didn't"], "in_general": "Second-order perturbation theory (Allen, Heine and Cardona, non-adiabatic) shifts the ground state's band edges by PBEsol's or r²SCAN's harmonic phonons, corrected for long polar waves. Thermal expansion comes from a learned potential, which relaxes the crystal itself, and its effect from the ground state's method. Anharmonicity, spin–orbit coupling and excitons are omitted. PBE's zero-point shifts mostly lie within 25% of measured ones (Miglio and others, 2020), and slopes are usually too gentle. A run that names no functional takes r²SCAN where the tool allows that for the crystal, and otherwise PBEsol. In our tests on 15 crystals, r²SCAN's zero-point shifts were 40% over measured ones at the median. PBEsol's shifts are ABINIT's or Quantum ESPRESSO 7.5's, with our own pseudopotentials. r²SCAN's are VASP's, from displaced supercells. Our scripts join the sums and work out α, the expansion, supercells' force constants and, outside ABINIT, the longest waves."}, "structure": {"cell": {"a": 5.877, "c": 11.575}, "sites": [["Hg", "2a", 0, 0, 0], ["In", "2b", 0, 0, 0.5], ["In", "2c", 0, 0.5, 0.25], ["Se", "8g", 0.2217, 0.2674, 0.639]], "relaxed_in": "r²SCAN+rVV10", "starting_structure": "a measured one from the Crystallography Open Database"}, "values": {"zero-point_shift_of_the_gap_with_r²SCAN's_phonons_in_meV": -52, "shift_of_the_gap_at_300_K_from_the_static_crystal's_with_r²SCAN's_phonons_in_meV": -145, "change_of_the_gap_with_temperature_near_300_K_with_r²SCAN's_phonons_in_meV/K": -0.398, "change_of_the_gap_with_temperature_near_300_K_at_a_fixed_lattice_with_r²SCAN's_phonons_in_meV/K": -0.391, "zero-point_shift_of_the_gap_at_a_fixed_lattice_with_r²SCAN's_phonons_in_meV": -52, "shift_of_the_gap_at_300_K_at_a_fixed_lattice_with_r²SCAN's_phonons_in_meV": -144, "band_gap_at_300_K_with_r²SCAN's_phonons_in_eV": 0.85, "Fröhlich_coupling_α_of_the_more_strongly_coupled_carrier_with_r²SCAN's_phonons": 1.0}, "notes_on_the_results": {"notes": ["The gap with temperature, by the non-adiabatic theory of Allen, Heine and Cardona in VASP, with r²SCAN's electrons and harmonic phonons in the ground state's own cell. Between the ground state's band edges this calculation has a gap of 1.03 eV.", "At a fixed lattice, zero-point motion moves the valence edge (at Γ) by +30 meV and the conduction edge (at Γ) by −22, and so the gap by −52. At 300 K these are +79, −65 and −144 meV.", "For comparison, the long-range field of polar phonons alone would bind a hole by 19 meV (α = 1, with ⟨√m⟩² = 0.53 electron masses), and an electron by 9 meV (α = 0.48, with ⟨√m⟩² = 0.12 electron masses). That is Fröhlich's αħω, with ε∞ = 7.7, ε₀ = 12.6 and a mean polar phonon of 19 meV. The Born charges and ε∞ are by perturbation theory in our DFT code, with r²SCAN.", "The phonons' mean energy is 16 meV. The atoms' root mean square displacements along one axis at 0 and 300 K are, in pm: Se 4.6 and 12.1; In 4.3 and 12.3; Hg 4.4 and 15.4.", "The thermal expansion is by the quasi-harmonic approximation to first order, in the learned potential PET-OMAD, on a structure that the potential relaxed and DFT didn't. Put on the ground state's own cell, it changes the volume by +0.30% at 0 K and +1.05% at 300 K, by which temperature it has changed a by +0.22% and c by +0.62%. In r²SCAN+rVV10 that moves the gap by 0 and −1 meV, with a slope of −0.007 meV/K near 300 K. A second learned potential, PET-MAD, gives its own expansion, likewise of a structure that it relaxed, by which the gap in r²SCAN+rVV10 moves by +1 and +6 meV, with a slope of +0.016 meV/K. Such potentials' expansions are typically 10 to 20% off measurement, and they often err on which axis expands more.", "In all, the gap lies −52 meV from the static crystal's at 0 K, and −145 meV at 300 K. Near 300 K it changes by −0.398 meV/K: −0.391 by vibrations and −0.007 by expansion. With r²SCAN+rVV10's static gap of 1.00 eV, that leaves 0.85 eV at 300 K.", "The phonons were calculated in one supercell, of 56 atoms and with one wave vector for its electrons, and interpolated to a mesh of 18×18×18, with a correction for longer polar waves. Halving that mesh moves the shifts at 0 and 300 K by 12 and 2 meV, and the slope by 0.04 meV/K. The sum's broadening, of 20 meV, makes the polar phonons' part of the slope a tenth or two too steep. The interpolation has the atoms' dipoles but not their quadrupoles, which overstates the piezoelectric coupling to sound, and can steepen the gap's fall by a few hundredths of a meV/K. Spin–orbit coupling is left out, which with Hg can change an edge and its shift."], "on_the_method": {"caveats": ["A second learned potential, PET-MAD, gives its own expansion, likewise of a structure that it relaxed, by which the gap in r²SCAN+rVV10 moves by +1 and +6 meV, with a slope of +0.016 meV/K. Such potentials' expansions are typically 10 to 20% off measurement, and they often err on which axis expands more."]}}, "run_times": {"this_calculation": ["Our DFT code, r²SCAN single point (7 atoms, 128 k-points): 28 s on 4 vCPUs (Intel Xeon).", "Our DFT code, r²SCAN DFPT permittivity and Born charges with their ground state (7 atoms, 128 k-points, 432-point k-mesh for the density and further k-points of its own for the field's response): 1.8 min on 16 vCPUs (AMD EPYC).", "The learned potential PET-OMAD, relaxation, and quasi-harmonic phonons in supercells (7-atom unit cell): 1.7 min on 4 vCPUs (AMD EPYC).", "Our DFT code, r²SCAN+rVV10 single point, 7 runs (7 atoms, 200 k-points): 11 to 47 s each on 4 vCPUs, summing to 3.5 min.", "Our DFT code, r²SCAN+rVV10 single point with band energies, 7 runs (7 atoms, bands at 44 k-points): from 11 s (4×4×4 k-mesh) to 52 s (128 k-points) on 4 vCPUs, summing to 2.4 min.", "The learned potential PET-MAD, relaxation, and quasi-harmonic phonons in supercells (7-atom unit cell): 2.0 min on 4 vCPUs (AMD EPYC)."]}}